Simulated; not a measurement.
{"formula": "Ca(O2)2", "space_group": "P2/m", "property": "phonon spectrum", "method": {"name": "harmonic phonons by finite displacements in r²SCAN+rVV10", "program": "The DFT code for the forces and phonopy 4.13 for the interpolation, with our own scripts for the force constants and sums", "known_error": "In our tests of r²SCAN on magnetic insulators, mostly with a U, the highest optical frequency at Γ, without any longitudinal shift, was typically 1% from the measured one and at worst 35% (17 crystals), and the entropy, which lacks the spins' part, up to 22% too low (4)."}, "notes": ["The force constants are from frozen waves at 10 distinct wavevectors, on a superlattice that is at least 9 Å across.", "The LO–TO splitting is from Born charges and ε∞ found by perturbation theory with PBEsol, on the crystal as relaxed in PBEsol, so the longitudinal modes and the highest frequency are less sure than the rest.", "The sums over the modes are given whether or not the crystal survives to each temperature, and leave out anharmonicity, thermal expansion and the spins' part.", "An instability between the calculated wavevectors could be missed, as could a weak one to a uniform strain.", "The Debye temperature is that of a Debye spectrum with the same mean frequency, and can lie far from the usual one, which rests on the sound waves.", "The dispersion's lines are in the reciprocal axes of the conventional cell, and run from Γ up to the wave that doubles the primitive cell. A point with * is interpolated, which is least sure for the lowest branches, and can make a real mode imaginary. At ζ = 0 the longitudinal modes have their shift for that direction. On a superlattice under 10 Å across, a low mode with * can be off by half or more, as one was in our test of HfVGe.", "Wavevectors q are in the reciprocal axes of the conventional cell.", "The remaining notes are on the crystal's structure and ground state.", "Where the moments lie on non-metals, the gap in r²SCAN+rVV10 can be far narrower than a hybrid functional's.", "r²SCAN+rVV10 can choose the wrong magnetic order, or give one to a crystal that really has none."], "caution": "Some of these results are doubtful; see the notes after them.", "structure": {"cell": {"a": 3.239, "b": 3.191, "c": 6.484, "beta": 97.14}, "sites": [["Ca", "1a", 0, 0, 0], ["O", "2m", 0.1049, 0, 0.4293], ["O", "2n", 0.4713, 0.5, 0.8828]], "relaxed_in": "r²SCAN+rVV10", "starting_structure": "a calculated one from the Alexandria database"}, "values": {"has_imaginary_modes": null, "highest_frequency_cm-1": 1583, "optical_frequencies_at_gamma_cm-1": [65, 66, 75, 133, 199, 255, 260, 263, 302, 303, 864, 1583], "frequencies_at_zone_boundary_cm-1": {"q = (0, 0, 1/2)": [17, 40, 55, 64, 69, 73, 112, 199, 255, 260, 302, 303, 323, 865, 1583], "q = (1/2, 0, 0)": [24, 80, 97, 112, 120, 167, 200, 202, 212, 259, 317, 362, 391, 861, 1563], "q = (0, 1/2, 0)": [25, 63, 65, 94, 123, 198, 202, 203, 215, 262, 323, 365, 393, 862, 1566], "q = (1/2, 0, 1/2)": [27, 80, 111, 112, 126, 164, 200, 202, 212, 259, 317, 362, 388, 861, 1563], "q = (0, 1/2, 1/2)": [39, 55, 66, 116, 123, 198, 201, 203, 215, 262, 324, 365, 389, 861, 1566], "q = (1/2, 1/2, 0)": [45, 63, 76, 122, 125, 166, 168, 242, 243, 346, 347, 347, 353, 859, 1549], "q = (1/2, 1/2, 1/2)": [48, 60, 94, 117, 123, 167, 168, 243, 243, 346, 347, 347, 353, 859, 1548]}, "dispersion_cm-1": {"(ζ, 0, 0)": {"ζ = 0": [0, 0, 0, 65, 66, 76, 133, 199, 255, 260, 263, 302, 393, 864, 1583], "ζ = 1/8*": [22, 40, 66, 76, 79, 121, 133, 194, 247, 254, 272, 301, 400, 864, 1580], "ζ = 1/4*": [38, 49, 74, 104, 122, 127, 179, 228, 231, 239, 293, 294, 409, 862, 1573], "ζ = 3/8*": [29, 78, 79, 112, 124, 168, 176, 214, 217, 275, 304, 322, 407, 862, 1566], "ζ = 1/2": [24, 80, 97, 112, 120, 167, 200, 202, 212, 259, 317, 362, 391, 861, 1563]}, "(0, ζ, 0)": {"ζ = 0": [0, 0, 0, 65, 66, 75, 133, 199, 255, 260, 263, 303, 407, 864, 1583], "ζ = 1/8*": [8, 46, 54, 64, 83, 122, 130, 200, 254, 255, 267, 305, 415, 864, 1580], "ζ = 1/4*": [14, 59, 64, 68, 121, 129, 198, 220, 236, 249, 280, 310, 425, 863, 1574], "ζ = 3/8*": [20, 62, 66, 83, 123, 173, 202, 212, 222, 275, 314, 319, 417, 862, 1568], "ζ = 1/2": [25, 63, 65, 94, 123, 198, 202, 203, 215, 262, 323, 365, 393, 862, 1566]}, "(0, 0, ζ)": {"ζ = 0": [0, 0, 0, 65, 66, 76, 133, 199, 255, 260, 302, 303, 309, 864, 1583], "ζ = 1/8*": [6, 13, 23, 62, 68, 75, 130, 199, 255, 260, 302, 303, 311, 864, 1583], "ζ = 1/4*": [12, 25, 44, 58, 71, 72, 124, 199, 255, 260, 302, 303, 316, 865, 1583], "ζ = 3/8*": [15, 35, 56, 61, 67, 72, 116, 199, 255, 260, 302, 303, 321, 865, 1583], "ζ = 1/2": [17, 40, 55, 64, 69, 73, 112, 199, 255, 260, 302, 303, 323, 865, 1583]}}, "density_of_states": {"bin_width_cm-1": 100, "percent_of_modes": [22, 25, 21, 18, 1, 0, 0, 0, 7, 0, 0, 0, 0, 0, 0, 7]}, "mean_frequency_cm-1": 329, "mean_frequency_by_element_cm-1": {"Ca": 217, "O": 357}, "debye_temperature_of_the_mean_frequency_K": 631, "widest_gap_cm-1": 683, "branch_groups": [{"branches": 13, "range_cm-1": [0, 425], "kinetic_energy_percent": {"O": 77, "Ca": 23}}, {"branches": 1, "range_cm-1": [859, 865], "kinetic_energy_percent": {"O": 100}}, {"branches": 1, "range_cm-1": [1548, 1583], "kinetic_energy_percent": {"O": 100}}], "zero_point_energy_meV_per_atom": 61.2, "vibrational_free_energy_meV_per_atom": {"50 K": 60, "100 K": 57, "200 K": 40, "298 K": 14, "600 K": -102, "1000 K": -310}, "vibrational_entropy_J_per_K_mol_atoms": {"50 K": 4.1, "100 K": 10.5, "200 K": 21.1, "298 K": 28.8, "600 K": 43.9, "1000 K": 55.9}, "isochoric_heat_capacity_J_per_K_mol_atoms": {"50 K": 6.3, "100 K": 12.3, "200 K": 18.1, "298 K": 20.3, "600 K": 22.9, "1000 K": 24.0}, "isochoric_specific_heat_at_298_K_J_per_g_K": 0.974, "mean_on_site_force_constant_N_per_m": {"Ca": 137, "O": 287}, "rms_displacement_along_one_axis_at_298_K_Å": null, "rms_displacement_along_one_axis_at_0_K_Å": null, "rms_displacement_by_axis_at_298_K_Å": null}, "ground_state": {"method": "r²SCAN+rVV10", "program": "dft", "energy_above_hull_meV_per_atom": 87, "magnetic_order": "antiferromagnetic"}, "notes_on_the_results": {"notes": ["The mode of 17 cm⁻¹ at q = (0, 0, 1/2) is within the calculation's noise of zero, and so might be imaginary.", "The optical frequencies at Γ are without the shift of the longitudinal modes, which takes none above the highest.", "The zone's boundary is listed only where a wave doubles the cell. The softest mode there has 57% of its kinetic energy on O and 43% on Ca, and moves the atoms mostly along b.", "A mode at Γ or on the zone's boundary is too soft, beside the calculation's noise, to be sure of its frequency or that it's real, so the displacements are unsettled and may be far off, and the sums at 50 to 200 K are less sure than the rest.", "The forces are those of its calculated antiferromagnetic order at 0 K.", "The remaining notes are on the crystal's structure and ground state.", "The crystal's strongest bonds, judged by their lengths, formed layers before its relaxation, and now form a three-dimensional network."]}, "run_times": {"this_property": ["r²SCAN+rVV10 single point, 67 runs (spin-polarised): from 13 s (10 atoms, 480 k-points) to 64 s (20 atoms, 240 k-points) on 16 vCPUs (AMD EPYC), summing to 37 min.", "PBEsol single point (10 atoms, 75 k-points, spin-polarised): 5 s on 4 vCPUs (AMD EPYC).", "PBEsol relaxation, 3 runs (10 atoms, spin-polarised): from 8 s (144 k-points, 5 steps) to 10 s (144 k-points, 8 steps) on 16 vCPUs (AMD EPYC), summing to 26 s.", "PBEsol single point with band energies, 2 runs (10 atoms, 300 k-points, spin-polarised): 9 s (bands at 52 k-points) and 19 s (bands at 294 k-points) on 16 vCPUs (AMD EPYC).", "PBEsol single point with band energies (10 atoms, 300 k-points, bands at 17 k-points, spin-polarised): 14 s on 4 vCPUs (AMD EPYC).", "PBEsol DFPT permittivity and Born charges with their ground state (10 atoms, 300 k-points, 600-point k-mesh for the field's response in a reduced basis, 720-point k-mesh for the sum of the electric susceptibility, spin-polarised): 2.9 min on 16 vCPUs (AMD EPYC).", "phonopy, phonon spectrum and thermal properties from given force constants (5 atoms): 3 s on 4 vCPUs (Intel Xeon).", "phonopy, phonon density of states from given force constants (5 atoms): 2 s on 4 vCPUs (Intel Xeon).", "phonopy, phonon dispersion from given force constants (5 atoms): 2 s on 4 vCPUs (Intel Xeon).", "Together these used 11 vCPU-hours."]}}